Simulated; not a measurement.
{"formula": "Mg(NO3)2·2H2O", "space_group": "P2_1/c", "property": "electric field gradients and quadrupole couplings", "method": {"name": "r²SCAN+rVV10", "program": "dft", "known_error": "In our tests on 74 crystals, 83 quadrupole couplings of various elements lay typically 10% from the measured ones, and within 25% four times in five, though small ones can be far off."}, "notes": ["The gradients are for atoms at rest. Vzz is the tensor's principal value of largest size. A coupling is the size of eQVzz/h, for the isotope's tabulated quadrupole moment Q (Stone, IAEA, INDC(NDS)-0833, 2021). A site's number counts its element's sites in the structure's order.", "Our tests had no ²H, and no ¹⁴N in a molecule. Where water or a CH₃, NH₃ or NH₄ group turns, a measured coupling is an average, and can be far smaller.", "The remaining notes are on the crystal's structure and ground state.", "The gap in r²SCAN+rVV10 is typically 20 to 30% too narrow, by our tests."], "caution": "Some of these results are doubtful; see the notes after them.", "structure": {"cell": {"a": 5.682, "b": 5.862, "c": 8.504, "beta": 91.21}, "sites": [["Mg", "2a", 0, 0, 0], ["N", "4e", 0.2508, 0.1543, 0.3025], ["H", "4e", 0.3261, 0.7003, 0.0971], ["H", "4e", 0.3963, 0.7009, 0.4384], ["O", "4e", 0.0605, 0.1144, 0.2311], ["O", "4e", 0.2592, 0.7409, 0.4988], ["O", "4e", 0.2481, 0.2314, 0.9275], ["O", "4e", 0.4413, 0.0825, 0.2537]], "relaxed_in": "r²SCAN+rVV10", "starting_structure": "a calculated one from the Materials Project"}, "values": {"sites": {"Mg": {"Vzz_1e21_V_per_m2": -1.22, "asymmetry": 0.62, "isotope": "25Mg", "quadrupole_coupling_size_MHz": 5.86, "highest_NQR_line_MHz": 1.65}, "N": {"Vzz_1e21_V_per_m2": -0.6, "asymmetry": 0.95, "Vzz_axis": "at 90° to its shortest bond (to O)", "isotope": "14N", "quadrupole_coupling_size_MHz": 0.296, "highest_NQR_line_MHz": 0.293}, "H1": {"Vzz_1e21_V_per_m2": 3.74, "asymmetry": 0.12, "isotope": "2H", "quadrupole_coupling_size_MHz": 0.259, "highest_NQR_line_MHz": 0.202}, "H2": {"Vzz_1e21_V_per_m2": 3.93, "asymmetry": 0.11, "isotope": "2H", "quadrupole_coupling_size_MHz": 0.272, "highest_NQR_line_MHz": 0.211}, "O1": {"Vzz_1e21_V_per_m2": 21.7, "asymmetry": 0.73, "isotope": "17O", "quadrupole_coupling_size_MHz": 13.4, "highest_NQR_line_MHz": 3.71}, "O2": {"Vzz_1e21_V_per_m2": -14.4, "asymmetry": 0.77, "isotope": "17O", "quadrupole_coupling_size_MHz": 8.92, "highest_NQR_line_MHz": 2.45}, "O3": {"Vzz_1e21_V_per_m2": 22.1, "asymmetry": 0.71, "isotope": "17O", "quadrupole_coupling_size_MHz": 13.7, "highest_NQR_line_MHz": 3.79}, "O4": {"Vzz_1e21_V_per_m2": 21.2, "asymmetry": 0.9, "isotope": "17O", "quadrupole_coupling_size_MHz": 13.1, "highest_NQR_line_MHz": 3.52}}}, "ground_state": {"method": "r²SCAN+rVV10", "program": "dft", "energy_above_hull_meV_per_atom": 0, "magnetic_order": "none"}, "notes_on_the_results": {"notes": ["By Löwdin's projections, N's p orbital along the axis of Vzz holds 1.15 electrons, and the two across it 0.98 each on average. These counts move charge from anions to cations, so they compare only between sites with like neighbours, and to about 0.03 electron. In our tests an imbalance of under 0.2 electron followed the gradient poorly.", "Where the asymmetry is near 1, Vzz's sign and axis say little."]}, "run_times": {"this_property": ["r²SCAN+rVV10 single point with electric field gradients (30 atoms, 150 k-points): 8 s on 16 vCPUs (AMD EPYC).", "r²SCAN+rVV10 single point (30 atoms, 150 k-points): 13 s on 16 vCPUs (AMD EPYC).", "Together these used 5.6 vCPU-minutes."]}}